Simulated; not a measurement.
{"step": "SiH2(CH3)2* → SiH2CH3* + CH3*", "face": "Ir(111)", "about": "Part of a network of reactions for the thermal atomic layer deposition of Ir on itself. The slab was cut from the crystal at rev-vdW-DF2's lattice (a = 3.859 Å), and is 11.1 Å thick, with its lowest 67% of atoms held. In rev-vdW-DF2's tests of this slab with Cl, CO and an adatom, a finer k-mesh than the energies' moved an energy of adsorption by up to 0.02 eV (1.0%), a wider cell (where the site was the same) by 0.05 eV (2.3%), and more held layers by 0.06 eV (2.9%), where the percentages are of those energies' mean size.", "method": "Plane-wave PAW DFT in our DFT code. rev-vdW-DF2 made the structures and vibrations, from starts that learned potentials proposed, and r²SCAN+rVV10, optB88-vdW and RPBE are single points on those structures. optB88-vdW is close kin to rev-vdW-DF2, so their agreement shows little, and RPBE has no dispersion, so it binds large fragments too weakly. A star marks what is adsorbed. Each fragment is alone in its cell on a clean face, where a film that grows is crowded and rough. Energies are electronic, with no zero-point energy unless they say so. The slab is Ir96, with its lowest 64 atoms held, in a cell of 1.03 nm² by 30 Å, with a dipole correction. Its k-mesh is 2×2 shifted for structures and 3×3 shifted for energies, which are extrapolated from a Gaussian smearing of 0.2 eV. Each energy had a search for lower electronic states. rev-vdW-DF2's also tested for a magnet, and the other methods have spin only where it found one. Wavenumbers are with the slab held still, so by the reduced mass the stretch of a bond to one of its atoms is too low, by up to about half where that atom is much the lighter. Reactants and products are each at their lowest found, and apart, from runs that aren't among those timed here. For a metal complex that any cycle doses, a whole silane, H2, O2, O3 and N2O, that is only among the forms in which it lands from the gas. Free molecules and solids were relaxed in rev-vdW-DF2 too, in cells and meshes of their own, and each method has one cutoff for them and the slab. Atoms count as bonded within 1.22 times the sum of their covalent radii plus 0.1 Å, and hollows of different stacking aren't told apart.", "search": "The learned potential PET-MAD began 36 scans and 80 guesses with the bonds half made, and refined the lowest. Another learned potential climbed from 32 copies of the lowest tops. DFT tried 4 of the lowest paths, and a lower one may exist. Moves between sites and conformers are taken to be faster than the step. One calculator jumped between all these structures, which is the likely cause of any warning on its trajectory's energy.", "known_errors": ["Against 15 barriers of small molecules on Ru, Rh, Ir and NiAl, derived from measurements (three are those of functionals that match molecular beams, one of them RPBE), the mean absolute error was 0.41 eV (46% of the mean size) in rev-vdW-DF2, 0.50 (55%) in r²SCAN+rVV10, 0.35 (39%) in optB88-vdW and 0.16 (18%) in RPBE. On average rev-vdW-DF2 put the 7 from the gas 0.56 eV (77%) too low, the 5 splittings on the surface 0.29 eV (31%) too low and the 3 recombinations 0.28 eV (22%) too high. In rev-vdW-DF2, 29 differences between them of over 0.2 eV (0.87 on average) were 58% off, and 86% had the right sign. So rev-vdW-DF2 missed our pass mark (0.2 eV and 25%, with differences under 50% off and 85% right in sign). RPBE met it. Trends between faces are barely tested. No measured case had a halogen, a precursor or a large ligand, or was on Mo or a silicide.", "A random 162 steps were searched again on PET-MAD alone, about three times as hard and from another seed. In rev-vdW-DF2 its top was over 0.1 eV lower (about 14% of a typical barrier) in 24, and that much higher in 11. Only 10 of the lower ones were converged saddles that lead to the products, and those were at most 0.5 eV lower.", "As a test of the program alone, VASP made r²SCAN+rVV10 single points on the same structures for 1099 steps of smaller fragments without spin. Its barriers differed from our DFT code's by a mean 0.004 eV (0.6% of their mean size), and by at most 0.03."], "outcome": "In DFT a rough band between a minimum of the reactants and one of the products showed no saddle above both, so the top is the highest minimum on it.", "top_above_the_free_molecule_eV": {"rev-vdW-DF2": -0.31, "r²SCAN+rVV10": -0.42, "optB88-vdW": -0.4, "RPBE": 0.22, "range": "0.64 eV, 190% of their mean size (0.11 eV without RPBE)", "signs": "differ, but only by RPBE's"}, "in_rev-vdW-DF2": {"apart": {"CH3*": "C to 1 Ir"}, "along_the_path": {"before": {"eV_against_the_top_on_the_structures_mesh": 0.0, "parting_C1–Si5_Å": 1.88, "bonded": "no bond to the slab"}, "top": {"eV_against_the_top_on_the_structures_mesh": 0.0, "parting_C1–Si5_Å": 1.88, "bonded": "no bond to the slab"}, "after": {"eV_against_the_top_on_the_structures_mesh": -2.45, "parting_C1–Si5_Å": 2.99, "bonded": "C to 2 Ir; H to 1 Ir (×2); Si to 3 Ir; H to 3 Ir"}}, "at_the_top": {"bonds_to_the_slab_Å": "none, and the nearest contact is 2.91 Å", "own_bonds_Å": {"C1–Si5": 1.88, "Si5–H6": 1.5, "Si5–H7": 1.5, "Si5–C8": 1.88}, "bader_charge_e": -0.01, "bader_charges_e": {"C1": -0.71, "Si5": 2.71, "C8": -0.71}, "work_function_eV": {"clean": 5.75, "with_it": 5.77}, "largest_move_of_a_slab_atom_Å": 0.0, "wavenumbers_cm-1": "18 28 38 46 56 62 173 182 202 454 570 619 639 706 827 854 865 878 931 1219 1227 1384 1390 1395 1407 2136 2138 2904 2907 2970 2971 3009 3011", "structure_Å": "C1 0.00 0.00 3.60; H2 0.78 -0.47 2.98; H3 -0.72 0.49 2.91; H4 0.47 0.79 4.20; Si5 -0.87 -1.28 4.66; H6 -1.89 -0.60 5.52; H7 0.12 -1.94 5.57; C8 -1.71 -2.58 3.60; H9 -2.44 -2.11 2.91; H10 -2.26 -3.32 4.21; H11 -0.97 -3.12 2.99"}}, "notes": ["SiH2(CH3)2* has no energy, as it relaxed to SiH(CH3)2* + H*.", "SiH2CH3* has no energy, as it relaxed to SiCH3* + 2 H*.", "Past the top further bonds part, to give SiCH3* + CH3* + 2 H*, so the path doesn't end at the equation's products, and any backward rate follows only from detailed balance."], "doubts": ["Some of these results are doubtful; see the notes after them."], "notes_on_the_results": {"doubts": ["On PET-MAD the molecule broke as it landed in 83 of 112 tries, so it probably also has a faster way to split than this one."]}, "run_times": ["a search for a fragment's poses with the learned potential PET-MAD (107 atoms): 835 s on 16 vCPUs (Intel Xeon).", "a search for a step's saddles with the learned potential PET-MAD (107 atoms): 3,722 s on 16 vCPUs (Intel Xeon).", "rev-vdW-DF2 search for a saddle and its ends in our DFT code, with the learned potential PET-MAD choosing the steps (107 atoms): 3,235 s on 16 vCPUs (AMD EPYC).", "rev-vdW-DF2 relaxation of a slab in our DFT code (96 atoms): 58 s on 16 vCPUs (AMD EPYC).", "rev-vdW-DF2 single point on a slab in our DFT code, with a search for lower electronic states, 3 runs (96 to 107 atoms): 37 to 491 s each on 16 vCPUs (AMD EPYC).", "r²SCAN+rVV10 single point on a slab in our DFT code, with a search for lower electronic states, 2 runs (96 to 107 atoms): 276 s each on 16 vCPUs (AMD EPYC).", "optB88-vdW single point on a slab in our DFT code, with a search for lower electronic states, 2 runs (96 to 107 atoms): 70 to 108 s each on 16 vCPUs (AMD EPYC).", "RPBE single point on a slab in our DFT code, with a search for lower electronic states, 2 runs (96 to 107 atoms): 52 to 106 s each on 16 vCPUs (AMD EPYC, Intel Xeon).", "searches for saddles and their ends with a learned potential, and not DFT (107 atoms): 30 s on one shared H100.", "rev-vdW-DF2 force constants of an adsorbate by finite differences in our DFT code, 2 runs (107 atoms): 865 to 1,043 s each on 16 vCPUs (AMD EPYC)."]}